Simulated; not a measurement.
{"material": "amorphous Al₅₃Y₄₇ oxynitride with 35% N", "nominal_atomic_percent": {"Al": 23.28, "N": 19.63, "O": 36.45, "Y": 20.64}, "how_its_cells_were_made": "The learned potential PET-MAD-S 1.6 cooled 6 melts of about 99 atoms (starting temperature 3500 to 3900 K) at 78 to 86 K/ps, with its pressure corrected to DFT's, to 45% of their starting temperature, and then to 300 K in a few ps. VASP, in r²SCAN+rVV10 without spin, then relaxed each glass's atoms and volume at 0 K. Springs kept the hot anions from pairing. So fast a quench leaves more disorder than a real glass has, and the composition may really crystallise or unmix.", "cells": 6, "density": {"method": "The volume that VASP's r²SCAN+rVV10 gave after the learned potential's quench.", "known_error": "It was 4% from the measured density (root mean square) in 45 oxide glasses and dense films.", "g_per_cm3": 4.18}, "thermal_conductivity": {"method": "Calculated by the harmonic theory of Allen and Feldman, in r²SCAN+rVV10 without spin, by our plane-wave PAW DFT code. That relaxed each cell's atoms again at its volume, to 0.003 eV/Å, and found its force constants by perturbation theory, at 500 eV and Γ. They were interpolated to 4×4×4 wavevectors, with the long-ranged forces of the Born charges. A mode's diffusivity sums its couplings to the others by the heat flux, and we gave that sum's delta function a Gaussian's standard deviation of 1.2 to 1.3 meV, which is four spacings of the lower half of the modes. The modes have Bose–Einstein statistics, and the structure is frozen at every temperature. Anharmonicity, the long free paths of sound waves, any electrons' heat and a film's interfaces are left out.", "known_error": "It usually reads low, and it failed its check on films. For about 55 bulk oxide glasses at room temperature, it gave a median 0.8 of the measured value, and 0.65 to 1.1 for eight in ten. About a quarter of those were measured as diffusivities, which we multiplied by our own heat capacities. For 19 oxide and nitride films the median was 0.8 too, but that range was 0.5 to 1.6, and it predicted the changes between one laboratory's films no better than assuming none. In–Zn and In–Ga–Zn oxides read 0.45 to 0.75, and no oxide of Hf or Zr could be checked. Other temperatures are nearly unchecked, and the cold values can be much lower still, as Si₃N₄'s was at 100 K.", "numerical_tests": "In tests on three to fourteen oxide cells each, other k-points, a higher cutoff or HSE06 moved the value at 300 K by under 2%. Twice the atoms moved Al₂O₃'s by 2%, and SiO₂'s by −1 ± 8%. VASP's force constants, with our own sum, agreed within 3% in two cells.", "cautions": ["Some of these results are doubtful; see the notes after them."], "at_300_k_w_per_m_k": 0.92, "its_standard_error_over_the_cells": 0.01, "by_cell_at_300_k_w_per_m_k": {"1": 0.875, "2": 0.914, "3": 0.967, "4": 0.938, "5": 0.938, "6": 0.887}, "thermal_diffusivity_at_300_k_mm2_per_s": 0.409, "by_temperature_w_per_m_k": {"100 K": 0.429, "150 K": 0.615, "200 K": 0.752, "250 K": 0.85, "300 K": 0.92, "400 K": 1.01, "500 K": 1.06, "600 K": 1.09}, "notes_on_the_results": {"cautions": ["In cells 2 and 5, some interpolated modes away from Γ are imaginary, and are left out."]}}, "minimum_thermal_conductivity": {"method": "Cahill and Pohl's formula, for comparison, with the speeds of sound from Voigt's averages of VASP's r²SCAN+rVV10 elastic constants. For those a learned potential proposed how the ions follow a strain.", "known_error": "For about 75 oxides and nitrides, the value at 300 K was a median 1.0 times the measured one, and 0.7 to 1.6 for eight in ten. Such cells' Young's moduli average about a fifth under the measured ones, so the speeds are probably a tenth low.", "longitudinal_and_transverse_speeds_km_per_s": [6.48, 3.47], "at_300_k_w_per_m_k": 1.1, "at_high_temperature_w_per_m_k": 1.3}, "thermodynamics": {"method": "Our harmonic sums over the same r²SCAN+rVV10 modes of our DFT code, at constant volume.", "known_error": "They weren't checked against measurements. They leave out anharmonicity, expansion, the glass transition and the configurational entropy.", "heat_capacity_j_per_g_k": {"100 K": 0.198, "150 K": 0.314, "200 K": 0.409, "250 K": 0.482, "300 K": 0.538, "400 K": 0.611, "500 K": 0.654, "600 K": 0.681}, "vibrational_entropy_at_300_k_j_per_k_and_mole_of_atoms": 17.3, "zero_point_energy_mev_per_atom": 76.3}, "vibrations": {"method": "Our sums over the same harmonic r²SCAN+rVV10 modes and Allen–Feldman diffusivities of our DFT code, with the cells pooled. A participation ratio is 1 where all atoms share a mode's energy equally.", "known_error": "They weren't checked against measurements. In four cells of various glasses, VASP's wavenumbers agreed within about 5 cm⁻¹ (root mean square). So small a cell describes the lowest band poorly, and overstates a localised mode's participation ratio.", "columns": ["per cent of the modes", "their mean diffusivity in mm²/s", "per cent of the conductivity at 300 K", "their mean participation ratio at Γ", "per cent of the infrared intensity at Γ, by the Born charges of every cell"], "by_wavenumber_per_cm": {"0 to 100": [6.0, 0.769, 15.6, 0.19, 1.1], "100 to 200": [16.1, 0.502, 26.5, 0.29, 5.3], "200 to 300": [15.7, 0.41, 19.5, 0.42, 10.3], "300 to 400": [15.0, 0.361, 14.7, 0.43, 13.7], "400 to 500": [13.5, 0.336, 10.7, 0.38, 17.1], "500 to 600": [10.3, 0.302, 6.2, 0.32, 13.8], "600 to 700": [9.3, 0.238, 3.6, 0.24, 16.0], "700 to 800": [8.2, 0.212, 2.2, 0.18, 14.5], "800 to 900": [4.7, 0.191, 0.9, 0.12, 6.6], "900 to 1000": [1.2, 0.069, 0.1, 0.04, 1.7], "1000 to 1100": [0.1, 0.015, 0.0, 0.02, 0.1]}}, "dielectric_response": {"method": "Perturbation theory in r²SCAN+rVV10 by our DFT code, on a shifted 2×2×2 mesh, with the ions' part from the harmonic modes at Γ. One soft mode can dominate that part in a cell, so these are medians over every cell.", "known_error": "These weren't themselves checked against measurements. In 356 oxide cells both constants were a median 2% above those of a method in VASP, whose static constant erred by about 25% against measured oxides. That one was 1.6 to 1.8 times too high for five of nine films with much La or Zr, and only 0.4 to 0.6 of the four highest measured constants, those of Nb₂O₅, SrTa₂O₆, LaLuO₃ and a bismuth borate.", "electronic_dielectric_constant": 4.05, "static_dielectric_constant": 15.6, "mean_born_charges_e": {"Al": 2.54, "N": -2.6, "O": -2.28, "Y": 3.62}}, "run_times": ["r²SCAN+rVV10 relaxation, perturbation theory with a field and Allen–Feldman sums in our DFT code, 6 runs (98 to 100 atoms): 322 to 464 s each on 16 vCPUs (AMD EPYC)."]}